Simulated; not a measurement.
{"formula": "Ba2GeSb4S10", "space_group": "P4_2/mbc", "property": "point defect", "of": {"defect": "K on Ba's site"}, "method": {"name": "DD-RSH-CAM supercell at one k-point, with the atoms held where r²SCAN+rVV10 left them after a search in PBEsol, and corrected for its size", "program": "VASP 6.6.1, with our DFT code for the band gap and the permittivities, and pydefect 0.10.1 for the correction", "known_error": "Four deep acceptors' levels were 0.4 to 1.2 eV deeper than measured."}, "notes": ["Charges from +1 to −1 were calculated, in a supercell of 68 atoms whose images lie 11.4 Å apart. There, at one mean-value k-point, away from Γ, VASP relaxed ten defect structures with PBEsol, and then, with r²SCAN+rVV10, the best at each charge that the defect held. A relaxation stops, often at its first step in the second functional, once it is predicted to gain under 4 meV more in the first or 8 meV in the second, and that gain is counted. One that runs out of steps may have up to 50 meV left. The size correction (after Kumagai and Oba) uses a static permittivity of 18 to 26 by axis.", "This K has no valence electron left to give once the defect's charge is −1, so at +1 the further holes are on the host's atoms. Only the nearest neighbours are listed, so longer bonds may be left out.", "The remaining notes are on the crystal's structure and ground state.", "The gap in r²SCAN+rVV10 is typically 20 to 30% too narrow, by our tests."], "caution": "Some of these results are doubtful; see the notes after them.", "structure": {"cell": {"a": 11.393, "c": 13.569}, "sites": [["Ba", "8g", 0.2334, 0.7334, 0.25], ["Ge", "4b", 0, 0, 0.25], ["Sb", "8h", 0.039, 0.845, 0], ["Sb", "8h", 0.1309, 0.4126, 0], ["S", "8h", 0.2306, 0.7437, 0], ["S", "16i", 0.0192, 0.1531, 0.3492], ["S", "16i", 0.021, 0.3185, 0.1335]], "relaxed_in": "r²SCAN+rVV10", "starting_structure": "a measured one from the Crystallography Open Database"}, "values": {"host_band_gap_eV": 2.13, "stable_charges": [1, -1], "transition_levels": [{"charges": "+1/-1", "above_valence_band_eV": 0.46, "below_conduction_band_eV": 1.67}]}, "ground_state": {"method": "r²SCAN+rVV10", "program": "our DFT code", "energy_above_hull_meV_per_atom": 0, "magnetic_order": "none"}, "notes_on_the_results": {"notes": ["VASP then ran DD-RSH-CAM on two of the defect's structures and on the perfect cell, with the atoms held. Those are the states that were stable in r²SCAN or might become so, and the hybrid hasn't tested any other charge. The valence-band top is the perfect cell's highest level, moved by r²SCAN's step from its k-point to the true top, and the gap of 2.1 eV is DD-RSH-CAM's by our DFT code. These values leave out spin–orbit coupling, which hardly changes the ground state's gap. DD-RSH-CAM's share of exact exchange falls from 100% at short range to 14% at long range, which is the inverse of the crystal's electronic permittivity, and is half way between at 0.4 Å.", "As the Fermi level rises through the gap, the defect's charge goes from +1 to −1. (+1/−1) lies 0.46 eV above the valence-band top and 1.67 eV below the conduction-band bottom. It takes more than one electron at once (negative U), and there the charge 0 lies 0.43 eV higher by a hydrogen-like estimate.", "Counting from the valence-band top, the study from r²SCAN+rVV10's energies, in HSE06's gap of 1.9 eV, has (+1/−1) at 0.22 eV. That puts (+1/−1) 1.64 eV below HSE06's conduction-band bottom.", "At a charge of −1, it has 10 S at 3.30 to 3.50 Å, where Ba had 10 S at 3.26 to 3.43 Å. At a charge of +1, it has 9 S at 3.11 to 3.67 Å, where Ba had 10 S at 3.26 to 3.43 Å (of which 1 S is now 3.84 Å away), and lies 0.4 Å off the site, and one S atom has moved 1.2 Å off its site, and two S have formed a bond of 2.08 Å.", "At a charge of +1, DD-RSH-CAM leaves a force of 0.8 eV/Å, net of any in the perfect cell, on an atom, so that state might gain up to some tenths of an eV by relaxing."]}, "run_times": {"this_property": ["Our DFT code, r²SCAN DFPT permittivity and Born charges with their ground state (68 atoms, 3×3×3 k-mesh, further k-points of its own for the field's response): 2.2 min on 16 vCPUs (AMD EPYC).", "Our DFT code, RPA@r²SCAN dielectric matrix at one q-point with its ground state (68 atoms, 1 k-point, 7,348 empty bands, 100 eV screening cutoff): 65 min on 16 vCPUs (AMD EPYC).", "Our DFT code, DD-RSH-CAM single point (68 atoms, 2 k-points): 12 min on 32 vCPUs (AMD EPYC).", "Our DFT code, r²SCAN single point, 2 runs (68 atoms): 13 s (8 k-points) and 27 s (36 k-points) on 16 vCPUs (AMD EPYC).", "Our DFT code, r²SCAN single point with band energies, 3 runs (68 atoms): from 19 s (8 k-points, bands at 3 k-points) to 44 s (8 k-points, bands at 21 k-points) on 16 vCPUs (AMD EPYC), summing to 94 s.", "Our DFT code, HSE06 single point (68 atoms, 2 k-points): 6.5 min on 32 vCPUs (AMD EPYC).", "Our DFT code, r²SCAN DFPT Γ-point phonons, permittivity and Born charges with their ground state (68 atoms, 3×3×3 k-mesh, further k-points of its own for the field's response): 12 min on 16 vCPUs (AMD EPYC).", "pydefect, finite-size charge corrections, 14 runs: 2 to 5 s each on 4 vCPUs, summing to 37 s.", "Its runs, timed or not, include those on the perfect crystal, and the semilocal search for the defect's structures."]}}